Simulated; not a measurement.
{"formula": "Sr4LaTe5", "space_group": "I4/mmm", "property": "orbital make-up of the electronic states", "method": {"name": "r²SCAN+rVV10, with Löwdin's projections of the states", "program": "our DFT code", "known_error": "In our tests on 61 crystals, our DFT code and VASP agreed within 0.05 eV on a centre and 1 point on a share nine times in ten, but another choice of orbitals often changes a share by 10 to 60% of itself, and typically moves a centre by 0.1 eV, or by 0.3 for an early metal's d and 0.7 for a metal's p."}, "notes": ["Our DFT code projects the states on free atoms' orbitals, made orthogonal by Löwdin's method, and our own script averages over energy, so counts and shares are approximate.", "A shell's centre is the mean energy of the middle 80% of its filled states, over all its element's atoms, and its marks are the means around their 10% and 90% points. Its count includes its share of the bonds, so a formally empty shell has one too.", "Energies are from the Fermi level, and states are counted down to −12 eV, or −17 for La 5d, Te 5s and Te 5p. A shell may have gaps between its marks, so its centre is a mean and needn't be a level. Weight in a distant band can pull a mark far out, and the centre too.", "Densities of states are of both spins, and are converged to about 5%, except beside narrow peaks and in dips. Those at the Fermi level are averaged over about 0.1 eV, so beside a steep edge they take in its tail.", "The rest of the states lies in shells that aren't named, such as most elements' outer s, or in no orbital, as between the atoms. Most metals' empty p shells aren't projected on, so their neighbours' counts and shares take in part of that weight.", "The empty d shell of Sr is projected on for the shares, and not for the counts.", "The d shells of Sr and La are wide enough to take in part of the neighbours' states, so their weight in the filled states and at the Fermi level can be too high.", "The f shell of La is empty in the free atom, so its count is mixed in from other states, and its weight in the filled states and at the Fermi level depends much on the projection.", "These states are calculated without spin–orbit coupling, which would split Te 5p."], "values": {"filled_shells": {"La 5d": {"electrons_per_atom": 2.2, "centre_eV": null, "lower_mark_eV": null, "upper_mark_eV": -0.2}, "La 4f": {"electrons_per_atom": 0.2, "centre_eV": -2.46, "lower_mark_eV": -4.1, "upper_mark_eV": -0.1}, "Te 5s": {"electrons_per_atom": 1.8, "centre_eV": -11.93, "lower_mark_eV": -12.3, "upper_mark_eV": -11.7}, "Te 5p": {"electrons_per_atom": 5.2, "centre_eV": -3.53, "lower_mark_eV": -4.5, "upper_mark_eV": -2.8}}, "states_at_the_fermi_level_per_eV_per_atom": 0.21, "mean_states_per_eV_per_atom_in_ranges_from_the_fermi_level": {"−1.5 to 0 eV": 0.067, "−0.3 to 0 eV": 0.2, "0 to 0.3 eV": 0.25, "0 to 1.5 eV": 1.28}, "shares_at_the_fermi_level_percent": {"La 5d": 51, "Sr 4d": 28, "La 4f": 9, "Te 5p": 6, "the rest": 5}, "states_at_the_fermi_level_per_eV_per_atom_of_its_element": {"Sr 4d": 0.15, "La 5d": 1.08, "La 4f": 0.19, "Te 5s": 0.001, "Te 5p": 0.027}}, "structure": {"cell": {"a": 4.667, "c": 33.144}, "sites": [["Sr", "4e", 0, 0, 0.1997], ["Sr", "4e", 0, 0, 0.4005], ["La", "2a", 0, 0, 0], ["Te", "2b", 0, 0, 0.5], ["Te", "4e", 0, 0, 0.0987], ["Te", "4e", 0, 0, 0.3003]], "relaxed_in": "r²SCAN+rVV10", "starting_structure": "a calculated one from the Alexandria database"}, "ground_state": {"method": "r²SCAN+rVV10", "program": "our DFT code", "energy_above_hull_meV_per_atom": 19, "magnetic_order": "none"}, "notes_on_the_results": {"notes": ["Part of La 5d lies far down, among the s bands, which pull its lower mark down to −8.5 eV, and can pull its centre too, which comes out at −3.07 eV, so neither is given as a value.", "Within 1.5 eV of the Fermi level the density of states, per eV and atom and averaged over about 0.1 eV, is highest (3.97) at +1.05 eV. It stays above half of that from +0.88 to +1.23 eV. Unaveraged, it is under 0.002, as in a gap or a very light band, from about −2.13 to −1.13 eV."]}, "run_times": {"this_property": ["Our DFT code, r²SCAN+rVV10 single point with density of states, 2 runs (10 atoms, 8×8×8 k-mesh, 14×14×14 k-mesh for the density of states): 54 to 56 s each on 16 vCPUs (AMD EPYC).", "Of these, the runs added for the analysis of the shells (methods run: r²SCAN+rVV10) used 14 vCPU-minutes.", "Of these, the runs added for the analysis of the Fermi level (methods run: r²SCAN+rVV10) used 15 vCPU-minutes.", "A calculation may also rest on runs that weren't added for it."]}}